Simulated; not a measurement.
{"formula": "Ca5FeSi6O18", "space_group": "P-1", "property": "band gap and magnetic moments under pressure", "method": {"name": "r²SCAN+U (U = 2.5 eV on Fe), from cells of slightly less and more volume with the shape and atoms relaxed, at 0 K", "program": "dft", "known_error": "In our tests of r²SCAN on nine mostly stiff crystals without moments, the gap's dE/d ln V was on average 1.0 eV from the measured one and its dE/dP 7 meV per GPa, though a soft crystal's error per GPa can be many times that, and those tests say nothing of a magnet's slopes."}, "notes": ["The remaining notes are on the crystal's structure and ground state.", "In our tests on oxides, the gap in r²SCAN with a U missed measured ones by 0.5 eV on average, and was about as often too wide as too narrow.", "r²SCAN+U can choose the wrong magnetic order, or give one to a crystal that really has none."], "caution": "Some of these results are doubtful; see the notes after them.", "values": {"gap_slope_with_pressure_meV_per_GPa": 1.9, "gap_slope_with_log_volume_eV": -0.2, "least_direct_gap_slope_with_log_volume_eV": -0.16, "log_moment_slope_with_log_volume": -0.01, "hydrostatic_bulk_modulus_GPa": 104}, "structure": {"cell": {"a": 7.253, "b": 7.854, "c": 7.865, "alpha": 88.86, "beta": 62.75, "gamma": 76.49}, "sites": [["Ca", "1a", 0, 0, 0], ["Ca", "2i", 0.2051, 0.7012, 0.2544], ["Ca", "2i", 0.3087, 0.3003, 0.7491], ["Fe", "1d", 0.5, 0, 0], ["Si", "2i", 0.0335, 0.3104, 0.2268], ["Si", "2i", 0.2494, 0.1026, 0.4546], ["Si", "2i", 0.4109, 0.6936, 0.7633], ["O", "2i", 0.0221, 0.5146, 0.2114], ["O", "2i", 0.0619, 0.2365, 0.4134], ["O", "2i", 0.1319, 0.0997, 0.6846], ["O", "2i", 0.1934, 0.7268, 0.7391], ["O", "2i", 0.2143, 0.1808, 0.0368], ["O", "2i", 0.3423, 0.8112, 0.9589], ["O", "2i", 0.3622, 0.9275, 0.307], ["O", "2i", 0.4245, 0.2207, 0.4201], ["O", "2i", 0.4938, 0.5126, 0.2473]], "relaxed_in": "r²SCAN+U (U = 2.5 eV on Fe)", "starting_structure": "a calculated one from the Open Quantum Materials Database"}, "ground_state": {"method": "r²SCAN+U", "program": "dft", "energy_above_hull_meV_per_atom": 1, "band_gap_eV": 3.5, "magnetic_order": "ferromagnetic", "kind_of_order_is_decided_in_this_method": false}, "notes_on_the_results": {"notes": ["With 2% less and more volume (steps of 0.02 in ln V), and the shape and atoms relaxed, in the same magnetic order, the pressure changes by +2.18 and −1.99 GPa, which is a bulk modulus of 104 GPa. Each 1% of volume changes a by 0.24%, b by 0.37% and c by 0.39%, and the angles too.", "The r²SCAN+U gap changes by +4 meV when squeezed and by −4 meV when stretched, so dE/d ln V is −0.20 eV and dE/dP is 1.9 meV per GPa.", "The least direct gap changes by +4 meV when squeezed and by −2 meV when stretched, so its dE/d ln V is −0.16 eV and its dE/dP is 1.5 meV per GPa.", "The integral of the spin density's size, which is 0.14 μB per atom, changes by +0.02% when squeezed and by −0.02% when stretched, so d ln m/d ln V is −0.01. The net moment doesn't change.", "A slope of under 1 eV in the volume is within the method's error, so even its sign is unsure.", "The remaining notes are on the crystal's structure and ground state.", "The magnetic order is undecided, since the lowest states are too close to rank with confidence. The spins lie 7.3 Å or more apart and hardly couple, so they would be paramagnetic at all but the lowest temperatures."]}, "run_times": {"this_property": ["r²SCAN+U relaxation in a fixed cell, 11 runs (30 atoms, 120 k-points, spin-polarised): from 69 s (2 steps) to 2.7 min (5 steps) on 16 vCPUs (AMD EPYC), summing to 22 min.", "r²SCAN+U single point with band energies, 3 runs (30 atoms, 120 k-points, spin-polarised): from 42 s (bands at 49 k-points) to 61 s (bands at 78 k-points) on 16 vCPUs (AMD EPYC), summing to 2.5 min.", "Together these used 6.6 vCPU-hours."]}}